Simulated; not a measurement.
{"formula": "Sr4In3Ge", "space_group": "Pmm2", "property": "orbital make-up of the electronic states", "method": {"name": "r²SCAN, with Löwdin's projections of the states", "program": "our DFT code", "known_error": "In our tests on 61 crystals, our DFT code and VASP agreed within 0.05 eV on a centre and 1 point on a share nine times in ten, but another choice of orbitals often changes a share by 10 to 60% of itself, and typically moves a centre by 0.1 eV, or by 0.3 for an early metal's d and 0.7 for a metal's p."}, "notes": ["Our DFT code projects the states on free atoms' orbitals, made orthogonal by Löwdin's method, and our own script averages over energy, so counts and shares are approximate.", "A shell's centre is the mean energy of the middle 80% of its filled states, over all its element's atoms, and its marks are the means around their 10% and 90% points. Its count includes its share of the bonds, so a formally empty shell has one too.", "Energies are from the Fermi level, and states are counted down to −17 eV. A shell may have gaps between its marks, so its centre is a mean and needn't be a level. Weight in a distant band can pull a mark far out, and the centre too.", "Densities of states are of both spins, and are converged to about 5%, except beside narrow peaks and in dips. Those at the Fermi level are averaged over about 0.1 eV, so beside a steep edge they take in its tail.", "The rest of the states lies in shells that aren't named, such as most elements' outer s, or in no orbital, as between the atoms. Most metals' empty p shells aren't projected on, so their neighbours' counts and shares take in part of that weight.", "The empty d shell of Sr is projected on for the shares, and not for the counts.", "The d shell of Sr is wide enough to take in part of the neighbours' states, so its weight at the Fermi level can be too high.", "These states are calculated without spin–orbit coupling, which would split In 5p."], "caution": "The crystal's structure or ground state is in some doubt; see the notes after the results.", "structure": {"cell": {"a": 4.679, "b": 4.73, "c": 12.388}, "sites": [["Sr", "1a", 0, 0, 0], ["Sr", "1b", 0, 0.5, 0.4899], ["Sr", "1c", 0.5, 0, 0.2658], ["Sr", "1d", 0.5, 0.5, 0.7905], ["In", "1a", 0, 0, 0.7106], ["In", "1b", 0, 0.5, 0.201], ["In", "1c", 0.5, 0, 0.5641], ["Ge", "1d", 0.5, 0.5, 0.0638]], "relaxed_in": "r²SCAN", "starting_structure": "a calculated one from the Alexandria database"}, "values": {"filled_shells": {"In 5s": {"electrons_per_atom": 1.4, "centre_eV": -5.18, "lower_mark_eV": -7.2, "upper_mark_eV": -2.5}, "In 5p": {"electrons_per_atom": 2.8, "centre_eV": -1.41, "lower_mark_eV": -4.6, "upper_mark_eV": -0.3}, "Ge 4s": {"electrons_per_atom": 1.6, "centre_eV": -7.79, "lower_mark_eV": -8.6, "upper_mark_eV": -4.4}, "Ge 4p": {"electrons_per_atom": 3.7, "centre_eV": -1.46, "lower_mark_eV": -3.9, "upper_mark_eV": -0.5}}, "states_at_the_fermi_level_per_eV_per_atom": 0.27, "mean_states_per_eV_per_atom_in_ranges_from_the_fermi_level": {"−1.5 to 0 eV": 0.72, "−0.3 to 0 eV": 0.4, "0 to 0.3 eV": 0.37, "0 to 1.5 eV": 0.57}, "shares_at_the_fermi_level_percent": {"In 5p": 48, "Sr 4d": 39, "Ge 4p": 7, "In 5s": 2, "the rest": 4}, "states_at_the_fermi_level_per_eV_per_atom_of_its_element": {"Sr 4d": 0.21, "In 5s": 0.011, "In 5p": 0.35, "Ge 4s": 0.001, "Ge 4p": 0.16}}, "ground_state": {"method": "r²SCAN", "program": "our DFT code", "energy_above_hull_meV_per_atom": 22, "magnetic_order": "antiferromagnetic"}, "notes_on_the_results": {"notes": ["Within 1.5 eV of the Fermi level the density of states, per eV and atom and averaged over about 0.1 eV, is highest (1.09) at −0.65 eV. It stays above half of that from −1.73 to −0.28 eV, which reaches beyond those 1.5 eV. Within 1.5 eV of the Fermi level it is lowest (0.23) at +0.05 eV.", "The remaining notes are on the crystal's structure and ground state.", "Only some starts reach its moments, and DFT often gives such a metal moments that the real one lacks, so this one's may not be real."]}, "run_times": {"this_property": ["Our DFT code, r²SCAN single point with density of states, 8 runs (16 atoms, 588-point k-mesh for the density of states, spin-polarised): from 2.0 min (96 k-points) to 5.4 min (360 k-points) on 16 vCPUs (AMD EPYC), summing to 33 min.", "Of these, the runs added for the analysis of the shells (methods run: r²SCAN) used 4.7 vCPU-hours.", "Of these, the runs added for the analysis of the Fermi level (methods run: r²SCAN) used 4.0 vCPU-hours.", "A calculation may also rest on runs that weren't added for it."]}}